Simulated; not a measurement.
{"step": "CNH2* → NH2* + C*", "face": "Co(0001)", "about": "Part of a network of reactions for the thermal atomic layer deposition of Co on itself. The slab was cut from the crystal at rev-vdW-DF2's lattice (a = 2.478, c = 4.003 Å), and is 6.0 Å thick, with its lowest 50% of atoms held. It's a magnet in rev-vdW-DF2, with up to 1.7 μB on an atom, and the learned potentials that proposed its structures take no spin. In rev-vdW-DF2's tests of this slab with Cl, CO and an adatom, a finer k-mesh than the energies' moved an energy of adsorption by up to 0.02 eV (1.2%), a wider cell (where the site was the same) by 0.01 eV (0.7%), and more held layers by 0.02 eV (0.9%), where the percentages are of those energies' mean size. r²SCAN+rVV10 makes the clean slab a stronger magnet than rev-vdW-DF2 does (1.80 μB an atom against 1.67), and can stand apart on it: counted from CH₄ and H₂, it puts a C atom 0.67 eV higher, against at most 0.13 on the pure metals without spin.", "method": "Plane-wave PAW DFT in our DFT code. rev-vdW-DF2 made the structures and vibrations, from starts that learned potentials proposed, and r²SCAN+rVV10, optB88-vdW and RPBE are single points on those structures. optB88-vdW is close kin to rev-vdW-DF2, so their agreement shows little, and RPBE has no dispersion, so it binds large fragments too weakly. A star marks what is adsorbed. Each fragment is alone in its cell on a clean face, where a film that grows is crowded and rough. Energies are electronic, with no zero-point energy unless they say so. The slab is Co64, with its lowest 32 atoms held, in a cell of 0.85 nm² by 22.5 Å, with a dipole correction. Its k-mesh is 2×2 shifted for structures and 3×3 shifted for energies, which are extrapolated from a Gaussian smearing of 0.2 eV. Each energy had a search for lower electronic states. rev-vdW-DF2's also tested for a magnet, and the other methods have spin only where it found one. Wavenumbers are with the slab held still, so by the reduced mass the stretch of a bond to one of its atoms is too low, by up to about half where that atom is much the lighter. Reactants and products are each at their lowest found, and apart, from runs that aren't among those timed here. Atoms count as bonded within 1.22 times the sum of their covalent radii plus 0.1 Å, and hollows of different stacking aren't told apart.", "search": "The learned potential PET-MAD began 18 scans and 40 guesses with the bonds half made, and refined the lowest, which it also tried at 24 other places. Another learned potential climbed from 32 copies of the lowest tops. DFT tried 4 of the lowest paths, and a lower one may exist. Moves between sites and conformers are taken to be faster than the step. One calculator jumped between all these structures, which is the likely cause of any warning on its trajectory's energy.", "known_errors": ["Against 15 barriers of small molecules on Ru, Rh, Ir and NiAl, derived from measurements (three are those of functionals that match molecular beams, one of them RPBE), the mean absolute error was 0.41 eV (46% of the mean size) in rev-vdW-DF2, 0.50 (55%) in r²SCAN+rVV10, 0.35 (39%) in optB88-vdW and 0.16 (18%) in RPBE. On average rev-vdW-DF2 put the 7 from the gas 0.56 eV (77%) too low, the 5 splittings on the surface 0.29 eV (31%) too low and the 3 recombinations 0.28 eV (22%) too high. In rev-vdW-DF2, 29 differences between them of over 0.2 eV (0.87 on average) were 58% off, and 86% had the right sign. So rev-vdW-DF2 missed our pass mark (0.2 eV and 25%, with differences under 50% off and 85% right in sign). RPBE met it. Trends between faces are barely tested. No measured case had a halogen, a precursor or a large ligand, or was on Mo or a silicide.", "A random 162 steps were searched again on PET-MAD alone, about three times as hard and from another seed. In rev-vdW-DF2 its top was over 0.1 eV lower (about 14% of a typical barrier) in 24, and that much higher in 11. Only 10 of the lower ones were converged saddles that lead to the products, and those were at most 0.5 eV lower.", "As a test of the program alone, VASP made r²SCAN+rVV10 single points on the same structures for 1099 steps of smaller fragments without spin. Its barriers differed from our DFT code's by a mean 0.004 eV (0.6% of their mean size), and by at most 0.03."], "outcome": "The top is a saddle that was converged on DFT's forces, with a negative curvature along its mode. DFT relaxations from its two sides gave the structures before and after it. Those could stop at 0.05 eV/Å, so either may be a shelf and no true minimum.", "top_above_the_reactants_eV": {"rev-vdW-DF2": 1.62, "r²SCAN+rVV10": 1.78, "optB88-vdW": 1.62, "RPBE": 1.82, "range": "0.20 eV, 12% of their mean size (0.16 eV without RPBE)"}, "reaction_energy_eV": {"rev-vdW-DF2": 0.39, "r²SCAN+rVV10": 0.51, "optB88-vdW": 0.37, "RPBE": 0.66, "range": "0.29 eV, 60% of their mean size (0.14 eV without RPBE)", "signs": "agree"}, "rates": {"about": "By transition-state theory, at kT/h over the highest in free energy of the top and the two sides, with no tunnelling, diffusion or count of equivalent paths. Where two fragments meet, a constant is per site, and is to be multiplied by both coverages. The adsorbate's atoms vibrate harmonically on a rigid slab, with imaginary modes and those under 50 cm⁻¹ raised to that, which understates the entropy of what is loosely bound.", "°C": [200, 300, 400], "forward": {"rev-vdW-DF2_zero_point_change_to_the_top_eV": -0.04, "rev-vdW-DF2_prefactor_over_the_top_at_300_°C_per_s": "1.5e+12", "log10_rate_constant_per_s": {"rev-vdW-DF2": [-4.6, -1.7, 0.4], "r²SCAN+rVV10": [-6.3, -3.1, -0.8], "optB88-vdW": [-4.7, -1.7, 0.3], "RPBE": [-6.8, -3.5, -1.2], "range": [2.2, 1.8, 1.6], "range_without_RPBE": [1.7, 1.4, 1.2]}}, "backward": {"rev-vdW-DF2_zero_point_change_to_the_top_eV": -0.03, "rev-vdW-DF2_prefactor_over_the_top_at_300_°C_per_s": "8.2e+12", "log10_rate_constant_per_s": {"rev-vdW-DF2": [0.0, 2.3, 3.9], "r²SCAN+rVV10": [-0.4, 2.0, 3.6], "optB88-vdW": [-0.1, 2.2, 3.8], "RPBE": [0.7, 2.9, 4.4], "range": [1.1, 0.9, 0.8], "range_without_RPBE": [0.4, 0.3, 0.3]}}}, "in_rev-vdW-DF2": {"apart": {"CNH2*": "C to 3 Co", "C*": "C to 3 Co", "NH2*": "N to 2 Co"}, "along_the_path": {"before": {"eV_against_the_top_on_the_structures_mesh": -1.6, "parting_C1–N2_Å": 1.35, "bonded": "C to 3 Co"}, "top": {"eV_against_the_top_on_the_structures_mesh": 0.0, "parting_C1–N2_Å": 2.02, "bonded": "C to 3 Co; N to 1 Co"}, "after": {"eV_against_the_top_on_the_structures_mesh": -1.17, "parting_C1–N2_Å": 2.96, "bonded": "C to 3 Co; N to 2 Co"}}, "at_the_top": {"bonds_to_the_slab_Å": {"C1–Co(s)": [1.79, 1.81, 1.82], "N2–Co(s)": [1.93]}, "own_bonds_Å": {"N2–H3": 1.02, "N2–H4": 1.02}, "bader_charge_e": -0.74, "bader_charges_e": {"C1": -0.52, "N2": -0.97, "H3": 0.37, "H4": 0.38}, "work_function_eV": {"clean": 5.21, "with_it": 4.73}, "d_band_centre_of_the_bonded_atoms_when_clean_eV": -1.39, "moment_of_the_cell_μB": {"clean": 106.89, "with_it": 104.68}, "largest_move_of_a_slab_atom_Å": 0.1, "wavenumbers_cm-1": "435i 116 357 423 457 500 524 596 723 1488 3367 3482", "structure_Å": "C1 0.00 0.00 1.06; N2 -0.32 1.82 1.87; H3 0.44 2.05 2.52; H4 -1.16 1.53 2.39; Co(s) 1.32 -0.76 0.08; Co(s) 0.03 1.48 0.00; Co(s) -1.27 -0.77 0.06"}}, "run_times": ["a search for a fragment's poses with the learned potential PET-MAD (68 atoms): 118 s on 16 vCPUs (Intel Xeon).", "a search for a step's saddles with the learned potential PET-MAD (68 atoms): 1,161 s on 16 vCPUs (AMD EPYC).", "rev-vdW-DF2 search for a saddle and its ends in our DFT code, with the learned potential PET-MAD choosing the steps, 2 runs (68 atoms): 467 to 2,067 s each on 16 vCPUs (AMD EPYC, Intel Xeon).", "rev-vdW-DF2 relaxation of a slab in our DFT code (64 atoms): 82 s on 16 vCPUs (Intel Xeon).", "rev-vdW-DF2 single point on a slab in our DFT code, with a search for lower electronic states, 3 runs (64 to 68 atoms): 138 to 294 s each on 16 vCPUs (Intel Xeon).", "r²SCAN+rVV10 single point on a slab in our DFT code, with a search for lower electronic states, 2 runs (64 to 68 atoms): 241 to 300 s each on 16 vCPUs (AMD EPYC).", "optB88-vdW single point on a slab in our DFT code, with a search for lower electronic states, 2 runs (64 to 68 atoms): 277 to 642 s each on 16 vCPUs (Intel Xeon).", "RPBE single point on a slab in our DFT code, with a search for lower electronic states, 2 runs (64 to 68 atoms): 124 to 139 s each on 16 vCPUs (AMD EPYC).", "searches for saddles and their ends with a learned potential, and not DFT (68 atoms): 16 s on one shared H100.", "rev-vdW-DF2 force constants of an adsorbate by finite differences in our DFT code (68 atoms): 591 s on 16 vCPUs (Intel Xeon)."]}